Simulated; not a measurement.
{"formula": "CuIBr", "space_group": "P2_1/c", "property": "plasma frequency and Fermi velocity", "method": {"name": "r²SCAN+U+rVV10 (U = 3 eV on Cu)", "program": "The DFT code and BoltzTraP2 26.3.1", "known_error": "In our tests on 28 metals, its plasma frequencies missed the measured ones by 13% in the median and were mostly too high, most of all in the magnets Fe and FeSn, at 1.7 and 2.6 times the measured."}, "notes": ["BoltzTraP2 interpolated the bands from 435 irreducible k-points. The sums over the Fermi surface are at 300 K, without spin–orbit coupling. The plasma frequency is Drude's, unscreened. All electrons are taken to have one mean free path λ, which isn't calculated. Correlations that make electrons heavier are left out."], "caution": "The crystal's structure or ground state is in some doubt; see the notes after the results.", "values": {"plasma_frequency_eV": 2.99, "rms_fermi_velocity_1e5_m_per_s": 3.95, "resistivity_times_mean_free_path_1e-16_ohm_m2": 27.6, "lowest_plasma_frequency_eV": 0.58, "highest_plasma_frequency_eV": 4.87, "resistivity_times_mean_free_path_along_best_axis_1e-16_ohm_m2": 12.7, "resistivity_times_mean_free_path_along_worst_axis_1e-16_ohm_m2": 300}, "structure": {"cell": {"a": 7.253, "b": 6.157, "c": 7.879, "beta": 94.76}, "sites": [["Cu", "4e", 0.143, 0.1061, 0.1565], ["I", "4e", 0.4883, 0.1141, 0.237], ["Br", "4e", 0.0124, 0.7545, 0.6043]], "relaxed_in": "r²SCAN+U+rVV10 (U = 3 eV on Cu)", "starting_structure": "a calculated one from the Alexandria database"}, "ground_state": {"method": "r²SCAN+U+rVV10", "program": "dft", "energy_above_hull_meV_per_atom": 58, "magnetic_order": "none"}, "notes_on_the_results": {"notes": ["The plasma frequency is 4.87 eV along b, 1.65 at 2° from the normal to the ab plane and 0.58 at 2° from a, with a root mean square of 2.99. On their own k-mesh, these sums have 0.64 states per eV and atom at the Fermi level.", "The resistivity times λ is 12.7 × 10⁻¹⁶ Ω m² along b, 37.1 at 2° from the normal to the ab plane and 300 at 2° from a, with a harmonic mean of 27.6.", "The remaining notes are on the crystal's structure and ground state.", "The crystal comes out as a metal with its U, which suits insulators: a U favours moments, and an order of charges or orbitals that would open a gap can be missed."]}, "run_times": {"this_property": ["r²SCAN+U+rVV10 single point with band energies, 5 runs (12 atoms, 252 k-points): from 31 s (bands at 66 k-points) to 80 s (bands at 320 k-points) on 16 vCPUs (Intel Xeon), summing to 4.7 min.", "BoltzTraP2, band interpolation and Boltzmann transport, 3 runs (12 atoms, 8 bands): from 6 s (167 irreducible k-points) to 7 s (435 irreducible k-points) on 4 vCPUs (Intel Xeon), summing to 20 s.", "Together these used 77 vCPU-minutes."]}}